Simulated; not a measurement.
{"formula": "ZnRuTaO6", "space_group": "P4_2nm", "property": "magnetic ground state among collinear orders", "method": {"name": "r²SCAN", "program": "dft", "known_error": "On insulators without a U in our tests, it told rightly whether a magnet has a net moment or is an antiferromagnet in 124 of 135, missed measured ordered moments by 0.4 μB on average, and gave an order to 9 of 22 that really have none. Its competing phases and elements may have used any of our builds. Put on one zero, their energies agreed within 0.13 meV per atom in nine of ten, but about one magnetic run in fifty ended in another state."}, "notes": ["The moments are spins alone, and a site's is that within a sphere whose radius is about 0.4 of its atom's shortest bond. That holds only a third to three quarters of a 4d or 5d ion's spin.", "A label such as O1 counts that element's sites, in the structure's order.", "The values with spin–orbit coupling rest on a further run, with no atom moved and the spins started along c. All the others leave it out.", "The magnetic orders were compared without spin–orbit coupling, which is strong on Ru, and can change which is lowest."], "caution": "Some of these results are doubtful; see the notes after them.", "values": {"magnetic_order": "antiferromagnetic", "kind_of_order_is_decided_in_this_method": true, "net_moment_μB_per_formula_unit": 0.0, "site_moments_μB": {"Ru": [1.53, -1.53], "O1": [0.12, -0.12], "O2": [0.09, -0.09], "O3": [0.08, -0.08]}, "with_spin_orbit": {"sizes_of_spin_moments_μB": {"Ru": 1.52}}, "without_it_on_the_same_k_points": {"sizes_of_spin_moments_μB": {"Ru": 1.53}}, "list_of_orders": [{"order": "the ground state's order (spins opposed in all of the Ru–Ru pairs at 4.68 Å and half at 5.63 Å)", "energy_meV_per_magnetic_atom": -39}, {"order": "spins opposed in half of the Ru–Ru pairs at 4.68 Å and half at 5.63 Å", "energy_meV_per_magnetic_atom": -24}, {"order": "spins opposed in none of the Ru–Ru pairs at 4.68 Å and all at 5.63 Å", "energy_meV_per_magnetic_atom": -6.9}, {"order": "spins opposed in none of the Ru–Ru pairs at 4.68 Å and half at 5.63 Å", "energy_meV_per_magnetic_atom": -3.6}, {"order": "parallel spins", "energy_meV_per_magnetic_atom": 0}]}, "structure": {"cell": {"a": 4.683, "c": 9.098}, "sites": [["Zn", "2a", 0, 0, 0], ["Ru", "2a", 0, 0, 0.3326], ["Ta", "2a", 0, 0, 0.6694], ["O", "4c", 0.189, 0.189, 0.4976], ["O", "4c", 0.2, 0.2, 0.1774], ["O", "4c", 0.2069, 0.2069, 0.8237]], "relaxed_in": "r²SCAN", "starting_structure": "a calculated one from the Alexandria database"}, "ground_state": {"method": "r²SCAN", "program": "dft", "energy_above_hull_meV_per_atom": 33}, "notes_on_the_results": {"notes": ["By their coarse meshes of k-points, the list's energies can be several meV off.", "Spins are opposed in all of the Ru–Ru pairs at 4.68 Å and in half at 5.63 Å. The spins form (111) layers 1.6 Å apart, two up and two down.", "This is the lowest state found from eight collinear starts. The list's distances and energies, per Ru, are from rougher runs with fewer k-points, on the structure relaxed from parallel spins. With the two compared states relaxed and with the full k-points, this state lies 40 meV per Ru below parallel spins. The list leaves out the state without moments, which lies at +773.", "Without a U, the gap in r²SCAN of a compound with moments on an open d shell can be several times too narrow."]}}